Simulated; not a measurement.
{"material": "amorphous SiO₂/largely crystalline HfO₂ with an oxide layer of 75% Pm and 25% Pb", "family": "dipole layers between amorphous silica and largely crystalline hafnia", "design": {"dopant": "Pm", "codopant": "Pb", "share": 25}, "added_cations_1e14_per_cm2": {"Pb": 1.81, "Pm": 5.44}, "method": "Learned potentials made this structure. NEP89 quenched the two films, and PET-MAD relaxed them, and then, with every mass set to 25 u, melted the middle of the stack at 5000 K, held it at 3200 K for 4.5 ps, cooled it to 1400 K in 9 ps and then to 100 K, and relaxed it. r²SCAN in our DFT code at 500 eV (PAW, Γ point, dipole correction) then relaxed it for up to 12 steps, towards 0.12 eV/Å. Atoms tagged 0 stayed where the potentials put them, and those tagged 2 moved as one body. The undoped stacks' and crystalline oxides' values were calculated beforehand in our DFT code, with the same PAW files. A threshold shift is the vacuum step of a blank, which is the same stack with a layer of HfO₂, less this stack's. The learned potential is poor for open 4f shells, so it melted La in place of Pm, and only the DFT relaxation tells the two apart. There Pm is trivalent, with its 4f electrons held in the core, so their levels are left out of the gap.", "check_against_measurements": "This method missed its check: for six elements, differences between mean shifts were 0.32 V off, where 0.25 was allowed and predicting no change gives 0.44. That supports a large change's direction, and not its size. The other quantities are unchecked. No measured shift was compared for Pb. No measured shift was compared for Pm.", "limits": "There is no silicon channel, gate metal or fixed charge, and the layer was put at the interface by hand. The potentials have no explicit long-range electrostatics. PET-MAD's energies favour large dipoles more than r²SCAN's do, so it probably exaggerates differences between layers. The slab's free faces can set its gap. The melt's height is fixed by an assumed volume for each oxide, which the added thickness mostly repeats.", "note": "This is one small glass. Its step scatters from glass to glass by 0.6 to 1.2 V, depending on the layer, so only the mean of many is a prediction. A state's shares are as our DFT code divides it among the atoms, and another division would give other shares.", "caution": "Some of these results are doubtful; see the notes after them.", "zero_of_the_shifts": "The blank only adds HfO₂ to HfO₂, which should shift nothing, yet its vacuum step lies 0.26 ± 0.05 V from that of the stack with no layer, for an unknown cause. So the zero of these shifts is unsure by about that much, and those from the blank were mostly more negative than the measured ones.", "threshold_shift_of_all_cells_V": {"mean": -0.621, "standard_error": 0.069, "cells": 128, "mean_from_the_stack_with_no_layer": -0.356}, "r2SCAN": {"vacuum_step_hafnia_less_silica_eV": -1.291, "slab_gap_eV": 4.257, "highest_filled_state_shares": {"O": 0.94, "Si": 0.02, "Hf": 0.01, "Pm": 0.02, "Pb": 0.02}, "lowest_empty_state_shares": {"O": 0.4, "Si": 0.0, "Hf": 0.56, "Pm": 0.02, "Pb": 0.01}, "threshold_shift_V": 0.146, "largest_force_left_eV_per_angstrom": 0.082, "dopants": {"Pb": {"effective_coordination_number": 2.66, "oxygen_bond_angstrom": 2.263, "share_of_its_oxygens_on_Si": 0.83, "share_of_its_oxygens_on_Hf": 0.0}, "Pm": {"effective_coordination_number": 4.98, "oxygen_bond_angstrom": 2.338, "share_of_its_oxygens_on_Si": 0.5, "share_of_its_oxygens_on_Hf": 0.58}}, "Si_O_Si_bridges": 40, "oxygens_on_one_Si": 16, "O_O_bonds": 0}, "structure_from_the_learned_potentials": {"cell_angstrom": [10.5, 10.5, 29.0], "elements": "O O O O O O O O O Si O O Si Si O Si Si Si O O O O O O O Si O O O O O Si O O O O O O O O O O Si Si Si O Si O O O Si O O O Si Si O O Si Si Si O Si O Si Si O O Si O Si Si O Hf O O Hf Hf Hf O O Hf Hf O O O O Hf O O O O Hf Hf Hf Hf Hf O O O O Hf Hf O O O Hf O Hf O O O Hf Hf O O Hf O O Hf O Hf O O O Hf Hf O O O O O O Hf O O O O O O O O O O Pm Pm Pm Pb O O O O O Pm O Pm Pm O O O O Pb O", "tags": "0110111011010100010100100010011100100001110011011111110100010000010011112111221212211112112211111122211222221222112122222212122111112212221211111111111111111111111", "positions_angstrom": [[2.528, 2.356, 7.682], [3.833, 3.819, 11.236], [7.611, 9.803, 9.741], [9.384, 2.866, 5.409], [3.371, 5.502, 13.6], [3.951, 5.102, 16.208], [1.288, 0.65, 12.282], [5.701, 1.542, 8.067], [5.591, 4.027, 9.248], [2.472, 10.011, 12.316], [9.777, 0.232, 5.679], [2.62, 9.668, 13.93], [1.121, 2.605, 8.456], [0.263, 1.372, 11.212], [4.651, 5.591, 5.139], [5.046, 5.304, 8.294], [5.757, 1.38, 6.454], [9.227, 9.518, 9.689], [10.267, 6.33, 7.495], [7.993, 9.881, 14.388], [6.161, 8.542, 7.797], [0.676, 4.146, 8.299], [8.687, 6.502, 12.151], [8.3, 8.687, 6.127], [2.06, 7.514, 8.28], [2.782, 2.344, 6.063], [6.382, 10.288, 12.328], [6.246, 7.569, 5.354], [6.214, 5.723, 7.262], [5.565, 1.703, 10.659], [9.943, 0.156, 10.526], [8.6, 6.434, 13.83], [2.756, 3.814, 5.375], [6.211, 10.37, 5.98], [6.6, 3.8, 11.673], [10.495, 1.789, 7.614], [9.468, 9.701, 8.133], [2.093, 6.323, 5.97], [4.251, 1.66, 5.841], [5.204, 9.399, 10.174], [1.109, 2.11, 9.998], [7.044, 6.377, 14.245], [6.706, 8.83, 6.3], [8.045, 3.649, 5.996], [5.256, 0.182, 11.225], [10.037, 9.762, 16.196], [3.29, 5.213, 5.958], [3.729, 7.537, 15.23], [9.786, 2.366, 11.971], [4.677, 6.498, 9.306], [6.56, 10.486, 13.936], [7.148, 7.304, 10.029], [9.619, 8.04, 10.224], [3.816, 0.322, 11.914], [1.117, 7.121, 7.009], [8.612, 6.784, 10.562], [1.428, 1.684, 5.414], [7.371, 4.934, 5.167], [9.78, 4.975, 8.261], [3.028, 5.924, 15.116], [6.162, 5.963, 5.656], [6.855, 2.518, 6.019], [9.676, 9.382, 6.562], [8.59, 4.231, 7.435], [10.389, 1.69, 5.983], [6.45, 8.658, 9.396], [3.717, 4.89, 7.488], [0.492, 8.458, 6.317], [8.77, 8.958, 15.513], [9.168, 5.465, 9.716], [5.305, 3.434, 10.796], [3.737, 9.164, 15.018], [3.474, 9.184, 23.861], [3.452, 4.477, 18.336], [5.162, 3.198, 18.139], [5.397, 5.74, 18.216], [1.725, 2.783, 23.43], [1.725, 8.032, 23.428], [8.892, 1.891, 19.809], [6.976, 6.743, 23.797], [3.434, 3.0, 19.917], [3.474, 5.368, 22.33], [5.225, 8.031, 23.429], [4.982, 0.538, 18.24], [9.311, 5.051, 14.262], [8.801, 0.6, 18.192], [6.959, 5.551, 20.207], [10.478, 0.119, 22.33], [3.575, 8.174, 19.942], [9.519, 8.328, 18.963], [10.472, 3.934, 23.854], [5.223, 9.499, 22.041], [3.389, 9.65, 18.513], [5.172, 1.831, 19.779], [5.29, 7.087, 19.731], [10.492, 9.822, 18.326], [6.987, 4.279, 18.419], [1.604, 8.553, 18.483], [10.476, 6.744, 23.797], [3.476, 1.494, 23.803], [1.725, 4.248, 22.039], [6.761, 9.816, 18.261], [8.326, 1.947, 16.577], [8.727, 9.502, 22.037], [1.727, 1.521, 21.849], [8.728, 6.773, 21.843], [8.725, 2.781, 23.423], [10.476, 9.186, 23.855], [1.73, 1.936, 19.651], [6.972, 3.932, 23.85], [5.221, 1.52, 21.843], [6.976, 1.492, 23.794], [8.644, 6.77, 19.693], [1.819, 6.928, 19.726], [5.225, 6.77, 21.845], [3.384, 0.408, 20.172], [5.223, 2.782, 23.424], [8.724, 4.251, 22.036], [8.73, 1.523, 21.841], [10.474, 5.367, 22.328], [1.727, 6.77, 21.845], [6.975, 0.116, 22.328], [0.0, 0.344, 20.146], [3.475, 3.935, 23.856], [1.681, 0.59, 18.052], [6.974, 5.368, 22.328], [3.475, 0.117, 22.334], [10.497, 5.975, 20.161], [8.36, 5.766, 17.931], [7.006, 8.124, 19.625], [6.832, 0.624, 16.637], [7.031, 3.488, 16.322], [1.728, 9.496, 22.037], [8.726, 8.034, 23.425], [7.009, 2.872, 19.895], [3.474, 6.743, 23.8], [10.475, 1.493, 23.8], [5.222, 4.249, 22.034], [3.495, 5.642, 20.13], [6.975, 9.184, 23.854], [8.797, 3.16, 18.11], [5.135, 8.497, 17.952], [1.982, 3.172, 17.736], [9.928, 2.379, 15.497], [8.147, 3.322, 13.262], [5.991, 6.811, 16.162], [0.112, 4.766, 16.886], [7.42, 2.05, 9.171], [2.271, 8.709, 11.454], [6.597, 1.588, 14.203], [3.1, 2.24, 14.715], [6.862, 0.335, 20.087], [3.29, 9.954, 16.343], [5.006, 2.09, 16.042], [1.473, 5.802, 15.45], [2.749, 6.884, 10.24], [1.43, 1.096, 15.604], [0.065, 2.928, 19.967], [7.678, 8.558, 16.666], [1.891, 5.788, 18.131], [9.302, 7.684, 14.638], [2.396, 3.641, 12.957], [5.267, 9.655, 14.618]]}, "structure_after_r2SCAN": {"cell_angstrom": [10.5, 10.5, 29.0], "elements": "O O O O O O O O O Si O O Si Si O Si Si Si O O O O O O O Si O O O O O Si O O O O O O O O O O Si Si Si O Si O O O Si O O O Si Si O O Si Si Si O Si O Si Si O O Si O Si Si O Hf O O Hf Hf Hf O O Hf Hf O O O O Hf O O O O Hf Hf Hf Hf Hf O O O O Hf Hf O O O Hf O Hf O O O Hf Hf O O Hf O O Hf O Hf O O O Hf Hf O O O O O O Hf O O O O O O O O O O Pm Pm Pm Pb O O O O O Pm O Pm Pm O O O O Pb O", "tags": "0110111011010100010100100010011100100001110011011111110100010000010011112111221212211112112211111122211222221222112122222212122111112212221211111111111111111111111", "positions_angstrom": [[2.528, 2.356, 7.682], [3.724, 3.825, 11.02], [7.528, 9.81, 9.705], [9.384, 2.866, 5.409], [3.135, 5.956, 12.97], [3.808, 5.446, 15.612], [1.085, 0.887, 12.232], [5.701, 1.542, 8.067], [5.627, 4.024, 9.183], [2.267, 10.262, 12.046], [9.777, 0.232, 5.679], [2.504, 9.96, 13.631], [1.121, 2.605, 8.456], [0.046, 1.516, 11.138], [4.651, 5.591, 5.139], [5.046, 5.304, 8.294], [5.757, 1.38, 6.454], [9.144, 9.55, 9.676], [10.267, 6.33, 7.495], [7.901, 9.876, 13.961], [6.161, 8.542, 7.797], [0.676, 4.146, 8.299], [8.69, 6.413, 12.074], [8.3, 8.687, 6.127], [2.06, 7.514, 8.28], [2.782, 2.344, 6.063], [6.146, 10.241, 12.08], [6.246, 7.569, 5.354], [6.214, 5.723, 7.262], [5.554, 1.783, 10.575], [9.786, 0.247, 10.496], [8.531, 6.551, 13.725], [2.756, 3.814, 5.375], [6.211, 10.37, 5.98], [6.422, 3.944, 11.673], [10.495, 1.789, 7.614], [9.468, 9.701, 8.133], [2.093, 6.323, 5.97], [4.251, 1.66, 5.841], [5.052, 9.415, 10.004], [1.038, 2.158, 9.993], [6.965, 6.639, 14.041], [6.706, 8.83, 6.3], [8.045, 3.649, 5.996], [5.08, 0.26, 10.986], [9.86, 10.039, 15.81], [3.29, 5.213, 5.958], [3.518, 7.83, 14.819], [9.521, 2.549, 11.761], [4.697, 6.498, 9.308], [6.49, 10.562, 13.618], [7.087, 7.323, 10.054], [9.541, 8.083, 10.231], [3.602, 0.532, 11.539], [1.117, 7.121, 7.009], [8.569, 6.798, 10.513], [1.428, 1.684, 5.414], [7.371, 4.934, 5.167], [9.78, 4.975, 8.261], [2.832, 6.242, 14.54], [6.162, 5.963, 5.656], [6.855, 2.518, 6.019], [9.676, 9.382, 6.562], [8.59, 4.231, 7.435], [10.389, 1.69, 5.983], [6.383, 8.653, 9.385], [3.717, 4.89, 7.488], [0.492, 8.458, 6.317], [8.675, 9.088, 15.174], [9.123, 5.485, 9.676], [5.236, 3.481, 10.712], [3.599, 9.45, 14.679], [3.357, 9.437, 23.328], [3.288, 4.693, 17.646], [5.047, 3.436, 17.521], [5.37, 5.976, 17.596], [1.608, 3.037, 22.898], [1.608, 8.286, 22.895], [8.793, 2.15, 19.298], [6.859, 6.996, 23.264], [3.296, 3.248, 19.278], [3.357, 5.622, 21.797], [5.108, 8.285, 22.896], [4.908, 0.783, 17.732], [9.133, 5.165, 14.296], [8.666, 0.766, 17.788], [6.835, 5.755, 19.654], [10.361, 0.372, 21.797], [3.461, 8.377, 19.457], [9.472, 8.555, 18.602], [10.355, 4.187, 23.321], [5.106, 9.752, 21.508], [3.286, 9.875, 18.077], [5.057, 2.105, 19.234], [5.174, 7.263, 19.186], [10.401, 10.025, 17.867], [6.918, 4.478, 17.784], [1.52, 8.763, 17.96], [10.358, 6.998, 23.264], [3.359, 1.747, 23.27], [1.608, 4.501, 21.506], [6.673, 10.006, 17.831], [8.336, 1.99, 16.097], [8.61, 9.756, 21.504], [1.61, 1.774, 21.316], [8.611, 7.027, 21.31], [8.608, 3.035, 22.891], [10.359, 9.439, 23.322], [1.603, 2.165, 19.186], [6.855, 4.186, 23.317], [5.104, 1.773, 21.31], [6.859, 1.746, 23.261], [8.548, 6.95, 19.166], [1.697, 7.111, 19.174], [5.108, 7.024, 21.312], [3.291, 0.668, 19.675], [5.106, 3.036, 22.891], [8.607, 4.504, 21.503], [8.613, 1.776, 21.308], [10.357, 5.621, 21.796], [1.61, 7.023, 21.312], [6.858, 0.369, 21.795], [-0.097, 0.613, 19.654], [3.358, 4.188, 23.324], [1.553, 0.825, 17.617], [6.857, 5.621, 21.796], [3.358, 0.37, 21.801], [10.393, 6.169, 19.675], [8.38, 5.901, 17.43], [6.901, 8.311, 19.113], [6.809, 0.685, 16.13], [7.0, 3.5, 15.737], [1.611, 9.75, 21.504], [8.609, 8.288, 22.892], [6.898, 3.11, 19.292], [3.358, 6.996, 23.268], [10.358, 1.746, 23.268], [5.105, 4.502, 21.501], [3.4, 5.857, 19.512], [6.858, 9.437, 23.321], [8.735, 3.318, 17.544], [5.003, 8.728, 17.483], [1.858, 3.356, 17.003], [9.923, 2.545, 15.056], [8.016, 3.51, 13.121], [5.673, 7.199, 15.701], [-0.071, 4.913, 16.312], [7.428, 2.109, 9.14], [2.019, 8.961, 11.206], [6.597, 1.669, 13.783], [3.184, 2.483, 14.344], [6.728, 0.576, 19.61], [3.177, 10.278, 15.977], [5.055, 2.139, 15.608], [1.307, 5.973, 14.877], [2.837, 7.122, 10.262], [1.478, 1.513, 15.334], [-0.034, 3.198, 19.43], [7.573, 8.669, 16.303], [1.691, 5.952, 17.586], [9.331, 7.804, 14.415], [2.288, 3.836, 12.668], [5.18, 9.82, 14.385]]}, "notes_on_the_results": {"known_limit": "Where our DFT code holds a lanthanide's 4f shell in the core, it uses pslibrary's PAW files with an added f projector. That projector was set by agreement with VASP, so a repeat in VASP isn't wholly independent. "}, "run_times": ["melt and quench of 2 cells with the learned potential PET-MAD, 64 runs (163 atoms): 2,333 to 4,987 s each on 4 vCPUs (AMD EPYC, Intel Xeon).", "r²SCAN relaxation in our DFT code, 128 runs (163 atoms): 156 to 1,598 s each on 16 vCPUs (AMD EPYC, Intel Xeon).", "HSE06 single point in our DFT code, 4 runs (163 atoms): 1,265 to 1,348 s each on 16 vCPUs (AMD EPYC, Intel Xeon)."]}